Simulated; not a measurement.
{"formula": "ScMgGe", "space_group": "P-62m", "property": "orbital make-up of the electronic states", "method": {"name": "r²SCAN, with Löwdin's projections of the states", "program": "our DFT code", "known_error": "In our tests on 61 crystals, our DFT code and VASP agreed within 0.05 eV on a centre and 1 point on a share nine times in ten, but another choice of orbitals often changes a share by 10 to 60% of itself, and typically moves a centre by 0.1 eV, or by 0.3 for an early metal's d and 0.7 for a metal's p."}, "notes": ["Our DFT code projects the states on free atoms' orbitals, made orthogonal by Löwdin's method, and our own script averages over energy, so counts and shares are approximate.", "A shell's centre is the mean energy of the middle 80% of its filled states, over all its element's atoms, and its marks are the means around their 10% and 90% points. Its count includes its share of the bonds, so a formally empty shell has one too.", "Energies are from the Fermi level, and states are counted down to −17 eV. A shell may have gaps between its marks, so its centre is a mean and needn't be a level. Weight in a distant band can pull a mark far out, and the centre too.", "Densities of states are of both spins, and are converged to about 5%, except beside narrow peaks and in dips. Those at the Fermi level are averaged over about 0.1 eV, so beside a steep edge they take in its tail.", "The rest of the states lies in shells that aren't named, such as most elements' outer s, or in no orbital, as between the atoms. Most metals' empty p shells aren't projected on, so their neighbours' counts and shares take in part of that weight.", "The d shell of Sc is wide enough to take in part of the neighbours' states, so its weight in the filled states and at the Fermi level can be too high.", "The remaining notes are on the crystal's structure and ground state.", "r²SCAN can give a metal moments that are too large, or that the real one lacks, and can choose the wrong order."], "structure": {"cell": {"a": 7.101, "c": 4.043}, "sites": [["Sc", "3f", 0.4034, 0, 0], ["Mg", "3g", 0.7452, 0, 0.5], ["Ge", "1a", 0, 0, 0], ["Ge", "2d", "1/3", "2/3", 0.5]], "relaxed_in": "r²SCAN", "starting_structure": "a calculated one from the Alexandria database"}, "values": {"filled_shells": {"Sc 3d": {"electrons_per_atom": 2.0, "centre_eV": -1.87, "lower_mark_eV": -5.6, "upper_mark_eV": -0.3}, "Ge 4s": {"electrons_per_atom": 1.5, "centre_eV": -9.17, "lower_mark_eV": -10.1, "upper_mark_eV": -6.3}, "Ge 4p": {"electrons_per_atom": 3.9, "centre_eV": -2.94, "lower_mark_eV": -4.9, "upper_mark_eV": -1.5}}, "states_at_the_fermi_level_per_eV_per_atom": 0.34, "mean_states_per_eV_per_atom_in_ranges_from_the_fermi_level": {"−1.5 to 0 eV": 0.31, "−0.3 to 0 eV": 0.28, "0 to 0.3 eV": 0.55, "0 to 1.5 eV": 0.69}, "shares_at_the_fermi_level_percent": {"Sc 3d": 70, "Ge 4p": 10, "Ge 4s": 1, "the rest": 19}, "states_at_the_fermi_level_per_eV_per_atom_of_its_element": {"Sc 3d": 0.71, "Ge 4s": 0.006, "Ge 4p": 0.11}}, "ground_state": {"method": "r²SCAN", "program": "our DFT code", "energy_above_hull_meV_per_atom": 62, "magnetic_order": "ferromagnetic"}, "notes_on_the_results": {"notes": ["Within 1.5 eV of the Fermi level the density of states, per eV and atom and averaged over about 0.1 eV, is highest (0.98) at +0.55 eV. It stays above half of that from +0.12 to +0.83 eV. Within 1.5 eV of the Fermi level it is lowest (0.12) at −1.10 eV."]}, "run_times": {"this_property": ["Our DFT code, r²SCAN single point with density of states (9 atoms, 324 k-points, 1,936-point k-mesh for the density of states, spin-polarised): 62 s on 16 vCPUs (Intel Xeon)."]}}